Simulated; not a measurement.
{"formula": "NH4V(NH3)O(PO4)", "space_group": "P2_1", "property": "orbital make-up of the electronic states", "method": {"name": "r²SCAN+U+rVV10 (U = 1 eV on V), with Löwdin's projections of the states", "program": "our DFT code", "known_error": "In our tests on eleven compounds of Cr to Ni, VASP's U, which acts on other orbitals than our DFT code's, gave the d states 1 to 9 points more of the valence edge, in one made the lowest empty state another band's, and moved the d states' centre up by up to 0.4 eV and the anion's p down by up to 0.6 in the five where those were compared, while another choice of orbitals often changes a share by 10 to 60% of itself."}, "notes": ["Our DFT code projects the states on free atoms' orbitals, made orthogonal by Löwdin's method, and our own script averages over energy, so counts and shares are approximate.", "A shell's centre is the mean energy of the middle 80% of its filled states, over all its element's atoms, and its marks are the means around their 10% and 90% points. Its count includes its share of the bonds, so a formally empty shell has one too.", "What a shell has below the lowest energy that is counted, as in the 2s bands of N, O and F, is left out, so its count can be short.", "Energies are from the valence-band top, and states are counted down to −12 eV. A shell may have gaps between its marks, so its centre is a mean and needn't be a level. Weight in a distant band can pull a mark far out, and the centre too.", "The U lowers the filled states of the shell that it acts on and raises the empty ones, so these figures depend on its size.", "The shares of the highest filled and the lowest empty state are means over any states that are degenerate with them. Those within 0.3 eV can differ, since a flatter band nearby can outweigh that state.", "The rest of the states lies in shells that aren't named, such as most elements' outer s, or in no orbital, as between the atoms. Most metals' empty p shells aren't projected on, so their neighbours' counts and shares take in part of that weight.", "The remaining notes are on the crystal's structure and ground state.", "r²SCAN+U+rVV10 can choose the wrong magnetic order, or give one to a crystal that really has none.", "A U can give moments to a compound with one d electron that really has none, as it does the metal SrVO₃, and VO₂, whose ions really pair."], "caution": "The crystal's structure or ground state is in some doubt; see the notes after the results.", "values": {"filled_shells": {"V 3d": {"electrons_per_atom": 3.0, "centre_eV": -3.05, "lower_mark_eV": -6.1, "upper_mark_eV": -0.1}, "P 3p": {"electrons_per_atom": 1.0, "centre_eV": -6.21, "lower_mark_eV": -7.8, "upper_mark_eV": -3.7}, "O 2p": {"electrons_per_atom": 5.0, "centre_eV": -3.85, "lower_mark_eV": -7.3, "upper_mark_eV": -1.9}, "N 2p": {"electrons_per_atom": 4.3, "centre_eV": -7.05, "lower_mark_eV": -8.6, "upper_mark_eV": -3.5}, "H 1s": {"electrons_per_atom": 0.5, "centre_eV": -7.94, "lower_mark_eV": -8.9, "upper_mark_eV": -6.5}}, "shares_within_0.3_eV_of_the_valence_band_top_percent": {"V 3d": 75, "O 2p": 22, "P 3p": 1, "H 1s": 1, "the rest": 1}, "shares_within_0.3_eV_of_the_conduction_band_bottom_percent": {"V 3d": 69, "O 2p": 25, "H 1s": 1, "N 2p": 1, "the rest": 3}, "shares_of_the_highest_filled_state_percent": {"V 3d": 74, "O 2p": 23, "N 2p": 1, "the rest": 1}, "shares_of_the_lowest_empty_state_percent": {"V 3d": 70, "O 2p": 24, "H 1s": 1, "N 2p": 1, "the rest": 4}, "other_spins_edge_below_the_valence_band_top_eV": 1.69, "other_spins_edge_above_the_conduction_band_bottom_eV": 0.72, "top_and_bottom_have_opposite_spins": false}, "structure": {"cell": {"a": 6.727, "b": 4.869, "c": 8.317, "beta": 90.19}, "sites": [["V", "2a", 0.1472, 0, 0.3364], ["P", "2a", 0.1293, 0.0453, 0.7242], ["O", "2a", 0.0323, 0.7182, 0.1894], ["O", "2a", 0.0782, 0.7394, 0.7258], ["O", "2a", 0.1214, 0.1679, 0.5499], ["O", "2a", 0.3282, 0.1426, 0.245], ["O", "2a", 0.3334, 0.0849, 0.7991], ["N", "2a", 0.3333, 0.5652, 0.9837], ["N", "2a", 0.3351, 0.6898, 0.4396], ["H", "2a", 0.2052, 0.5927, 0.0502], ["H", "2a", 0.2608, 0.5191, 0.4774], ["H", "2a", 0.3479, 0.7272, 0.9057], ["H", "2a", 0.3243, 0.3865, 0.9163], ["H", "2a", 0.437, 0.6328, 0.3546], ["H", "2a", 0.4134, 0.7566, 0.5371], ["H", "2a", 0.4522, 0.5568, 0.0611]], "relaxed_in": "r²SCAN+U+rVV10 (U = 1 eV on V)", "starting_structure": "a measured one from the Crystallography Open Database"}, "ground_state": {"method": "r²SCAN+U+rVV10", "program": "our DFT code", "energy_above_hull_meV_per_atom": 0, "magnetic_order": "ferromagnetic", "kind_of_order_is_decided_in_this_method": false}, "notes_on_the_results": {"notes": ["The remaining notes are on the crystal's structure and ground state.", "The magnetic order is undecided, since the lowest states are too close to rank with confidence.", "The electrons with a U may settle in several states, and this is the lowest that a search found in this cell."]}, "run_times": {"this_property": ["Our DFT code, r²SCAN+U+rVV10 single point with density of states (32 atoms, 60 k-points, 756-point k-mesh for the density of states, spin-polarised): 1.8 min on 16 vCPUs (AMD EPYC)."]}}